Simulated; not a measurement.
{"formula": "CaIrZnSn", "space_group": "Cmc2_1", "property": "orbital make-up of the electronic states", "method": {"name": "r²SCAN, with Löwdin's projections of the states", "program": "our DFT code", "known_error": "In our tests on 61 crystals, our DFT code and VASP agreed within 0.05 eV on a centre and 1 point on a share nine times in ten, but another choice of orbitals often changes a share by 10 to 60% of itself, and typically moves a centre by 0.1 eV, or by 0.3 for an early metal's d and 0.7 for a metal's p."}, "notes": ["Our DFT code projects the states on free atoms' orbitals, made orthogonal by Löwdin's method, and our own script averages over energy, so counts and shares are approximate.", "A shell's centre is the mean energy of the middle 80% of its filled states, over all its element's atoms, and its marks are the means around their 10% and 90% points. Its count includes its share of the bonds, so a formally empty shell has one too.", "In our tests against measurement (in arXiv:1505.05245 and arXiv:2007.11150), r²SCAN put the d states of Zn and Cd 1.6 to 3.2 eV too high.", "Energies are from the Fermi level, and states are counted down to −12 eV, or −17 for Zn 3d, Sn 5s and Sn 5p. A shell may have gaps between its marks, so its centre is a mean and needn't be a level. Weight in a distant band can pull a mark far out, and the centre too.", "Densities of states are of both spins, and are converged to about 5%, except beside narrow peaks and in dips. Those at the Fermi level are averaged over about 0.1 eV, so beside a steep edge they take in its tail.", "The rest of the states lies in shells that aren't named, such as most elements' outer s, or in no orbital, as between the atoms. Most metals' empty p shells aren't projected on, so their neighbours' counts and shares take in part of that weight.", "The empty d shell of Ca is projected on for the shares, and not for the counts.", "The d shell of Ca is wide enough to take in part of the neighbours' states, so its weight at the Fermi level can be too high.", "These states are calculated without spin–orbit coupling, which would split Ir 5d and Sn 5p."], "values": {"filled_shells": {"Ir 5d": {"electrons_per_atom": 8.5, "centre_eV": -2.36, "lower_mark_eV": -4.3, "upper_mark_eV": -1.0}, "Zn 3d": {"electrons_per_atom": 10.0, "centre_eV": -7.19, "lower_mark_eV": -7.3, "upper_mark_eV": -7.0}, "Sn 5s": {"electrons_per_atom": 1.6, "centre_eV": -7.8, "lower_mark_eV": -9.3, "upper_mark_eV": -3.2}, "Sn 5p": {"electrons_per_atom": 3.4, "centre_eV": -3.04, "lower_mark_eV": -5.8, "upper_mark_eV": -0.5}}, "states_at_the_fermi_level_per_eV_per_atom": 0.42, "mean_states_per_eV_per_atom_in_ranges_from_the_fermi_level": {"−1.5 to 0 eV": 0.54, "−0.3 to 0 eV": 0.42, "0 to 0.3 eV": 0.45, "0 to 1.5 eV": 0.38}, "shares_at_the_fermi_level_percent": {"Ir 5d": 29, "Sn 5p": 29, "Ca 3d": 17, "Sn 5s": 2, "Zn 3d": 1, "the rest": 22}, "states_at_the_fermi_level_per_eV_per_atom_of_its_element": {"Ca 3d": 0.28, "Ir 5d": 0.49, "Zn 3d": 0.012, "Sn 5s": 0.033, "Sn 5p": 0.49}}, "structure": {"cell": {"a": 4.32, "b": 10.363, "c": 7.308}, "sites": [["Ca", "4a", 0, 0.0699, 0], ["Ir", "4a", 0, 0.2124, 0.4893], ["Zn", "4a", 0, 0.3436, 0.796], ["Sn", "4a", 0, 0.3585, 0.1872]], "relaxed_in": "r²SCAN", "starting_structure": "a calculated one from the Open Quantum Materials Database"}, "ground_state": {"method": "r²SCAN", "program": "our DFT code", "energy_above_hull_meV_per_atom": 23, "magnetic_order": "none"}, "notes_on_the_results": {"notes": ["Within 1.5 eV of the Fermi level the density of states, per eV and atom and averaged over about 0.1 eV, is highest (0.77) at the lower end of that range. Within 1.5 eV of the Fermi level it is lowest (0.27) at the upper end of that range."]}, "run_times": {"this_property": ["Our DFT code, r²SCAN single point with density of states, 2 runs (8 atoms, 405 k-points, 2,601-point k-mesh for the density of states): 43 to 55 s each on 16 vCPUs (AMD EPYC).", "Of these, the runs added for the analysis of the shells (methods run: r²SCAN) used 11 vCPU-minutes.", "Of these, the runs added for the analysis of the Fermi level (methods run: r²SCAN) used 15 vCPU-minutes.", "A calculation may also rest on runs that weren't added for it."]}}